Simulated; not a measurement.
{"formula": "MgZnSe2", "space_group": "P-4m2", "property": "a dopant's or impurity's charge states, levels and formation energy", "of": {"defect": "Ba on Mg's site"}, "series": ["Guests on Mg's site in MgZnSe2 (P-4m2)", "Ba on Mg's site in different crystals"], "results": {"r²SCAN+rVV10": {"method": {"name": "r²SCAN+rVV10 supercell at one k-point, searched from several starting structures in PBEsol, corrected for its size, and set against HSE06's band edges", "program": "VASP 6.6.1 for the supercells and the alignment of the band edges, and our DFT code for the host's permittivities, gap in HSE06 and competing phases, with our own scripts for the search, the relaxations and the size correction", "known_error": "As it's run here, against 16 measured levels of s and p elements on a site (12 in Si or Ge), this method was 0.09 eV off on average, or 7% of the gap (34% at worst), where guessing mid-gap is 31% off. That passed our mark. It gave no value for 2 more. The tests of the method as it's run here weren't blind: the calculation, and our rules for which values count, were refined after results on those cases had been seen, though nothing was fitted to them. Formation energies were checked only for 8 interstitial 3d metals in Si, and were 0.43 eV (16%) from measured ones on average, and mostly too low.", "formation_energies": "They are VASP's, and aren't shifted to our DFT code's, since no repeat in that code gave one. Only one of the host's elements is set by our DFT code's formation energy of the host. VASP's PAW files here are lighter, and on 247 binary compounds such files' formation energies differed from our DFT code's by 2% on average, but by up to 0.6 eV an ion in oxides."}, "values": {"stable_charges": null, "transition_levels": null, "formation_energy_with_fermi_level_at_valence_band_top_eV": null, "formation_energy_with_fermi_level_in_mid_gap_eV": null}}, "HSE06": {"method": {"name": "HSE06 supercell at one k-point, with the atoms relaxed from where r²SCAN+rVV10 left them after a search in PBEsol, and corrected for its size", "program": "Our DFT code, after the semilocal runs in VASP 6.6.1, with our own scripts for the search, the relaxations and the size correction", "known_error": "As it's run here, against 18 measured levels of s and p elements on a site (13 in Si or Ge), this method was 0.08 eV off on average, or 9% of the gap (36% at worst), and mostly too high, where guessing mid-gap is 32% off. That passed our mark. The tests of the method as it's run here weren't blind: the calculation, and our rules for which values count, were refined after results on those cases had been seen, though nothing was fitted to them."}, "values": {"stable_charges": null, "transition_levels": null}}, "DD-RSH-CAM": {"method": {"name": "DD-RSH-CAM supercell at one k-point, with the atoms relaxed from where r²SCAN+rVV10 left them after a search in PBEsol, and corrected for its size", "program": "Our DFT code, after the semilocal runs in VASP 6.6.1, with our own scripts for the search, the relaxations and the size correction", "known_error": "As it's run here, against 16 measured levels of s and p elements on a site (13 in Si or Ge), this method was 0.10 eV off on average, or 10% of the gap (42% at worst), and mostly too high, where guessing mid-gap is 31% off. That passed our mark. It gave no value for 2 more. The tests of the method as it's run here weren't blind: the calculation, and our rules for which values count, were refined after results on those cases had been seen, though nothing was fitted to them."}, "values": {"stable_charges": null, "transition_levels": null}}}, "agreement": "No functional gave this defect settled charges or levels, so there are none to compare.", "explaining_quantities": {"about": "These are for the first supercell, and the charges that came out stable, except those whose energy is only an estimate. Each functional relaxes from the last one's structure, and stops once it's predicted to gain under 8 meV more (16 in r²SCAN, after its first step), so distances may be a few hundredths of an Å off its own minimum, or still the last one's. One k-point can split bonds that should be equal, by as much as 6% for a soft centre in a narrow gap, and so a splitting of that size doesn't show a real distortion. A guest's move off its site may be false too. Orbitals are Kohn–Sham ones at the supercell's one k-point, which misses the band edges, and count from that functional's own valence-band top with no correction for the cell's charge, so they aren't transition levels. The nearest atoms needn't all be bonded.", "host_band_edges_on_r²SCAN+rVV10's_structure_with_the_mean_potentials_aligned": {"r²SCAN+rVV10": {"valence_band_top_eV": 0.0, "conduction_band_bottom_eV": 2.42}, "HSE06": {"valence_band_top_eV": -0.35, "conduction_band_bottom_eV": 2.6}}, "r²SCAN+rVV10": {"moments_and_shares": "within VASP's atomic spheres", "nearest_atoms_of_the_replaced_atom_Å": {"Se": [2.55, 2.55, 2.55, 2.55]}, "by_charge": {"+1": {"is_settled": false, "nearest_atoms_Å": {"Se": [2.99, 3.02, 3.03, 3.09]}, "guest_off_its_site_Å": 0.57, "largest_move_of_a_host_atom_Å": 0.91, "percent_of_the_trapped_carrier_on_the_guest": 5}, "0": {"is_settled": false, "nearest_atoms_Å": {"Se": [3.02, 3.03, 3.03, 3.05]}, "guest_off_its_site_Å": 0.03, "largest_move_of_a_host_atom_Å": 0.5, "the_cell's_moment_μB": 0, "highest_filled_orbital": {"eV": 0.06, "percent_on_the_guest": 4}, "lowest_empty_orbital": {"eV": 3.34, "percent_on_the_guest": 1}}}}, "HSE06": {"moments_and_shares": "Hirshfeld's and Voronoi's, in our DFT code", "nearest_atoms_of_the_replaced_atom_Å": {"Se": [2.54, 2.54, 2.54, 2.54]}, "by_charge": {"+1": {"is_settled": false, "nearest_atoms_Å": {"Se": [2.94, 2.95, 3.1, 3.1]}, "guest_off_its_site_Å": 0.82, "largest_move_of_a_host_atom_Å": 0.79, "the_cell's_moment_μB": 1, "moment_on_the_guest_μB": 0.06, "highest_filled_orbital": {"eV": -0.03, "percent_on_the_guest": 3}, "lowest_empty_orbital": {"eV": 0.73, "percent_on_the_guest": 6}}, "0": {"is_settled": false, "nearest_atoms_Å": {"Se": [2.99, 2.99, 2.99, 3.01]}, "guest_off_its_site_Å": 0.03, "largest_move_of_a_host_atom_Å": 0.47, "the_cell's_moment_μB": 0, "highest_filled_orbital": {"eV": -0.01, "percent_on_the_guest": 5}, "lowest_empty_orbital": {"eV": 3.92, "percent_on_the_guest": 2}}}}, "DD-RSH-CAM": {"moments_and_shares": "Hirshfeld's and Voronoi's, in our DFT code", "nearest_atoms_of_the_replaced_atom_Å": {"Se": [2.54, 2.54, 2.54, 2.54]}, "by_charge": {"+1": {"is_settled": false, "nearest_atoms_Å": {"Se": [2.94, 2.95, 3.09, 3.1]}, "guest_off_its_site_Å": 0.82, "largest_move_of_a_host_atom_Å": 0.8, "the_cell's_moment_μB": 1, "moment_on_the_guest_μB": 0.06, "highest_filled_orbital": {"eV": -0.05, "percent_on_the_guest": 3}, "lowest_empty_orbital": {"eV": 1.33, "percent_on_the_guest": 6}}, "0": {"is_settled": false, "nearest_atoms_Å": {"Se": [2.98, 2.99, 2.99, 3.0]}, "guest_off_its_site_Å": 0.03, "largest_move_of_a_host_atom_Å": 0.47, "the_cell's_moment_μB": 0, "highest_filled_orbital": {"eV": 0.0, "percent_on_the_guest": 5}, "lowest_empty_orbital": {"eV": 4.74, "percent_on_the_guest": 2}}}}}, "structure": {"host": {"relaxed_in": "r²SCAN+rVV10", "relaxed_by": "our DFT code", "cell": {"a": 4.081, "c": 5.816}, "sites": [["Mg", "1a", 0, 0, 0], ["Zn", "1c", 0.5, 0.5, 0.5], ["Se", "2g", 0, 0.5, 0.2628]], "starting_structure": "an ordered model of a disordered alloy, made by putting other elements into a structure from the Materials Project or the Crystallography Open Database and relaxing it with the learned potential PET-OMat"}, "defect_in_r²SCAN+rVV10": {"supercell_vectors_Å": [[-4.081, -8.161, -5.816], [4.081, -8.161, 5.816], [-8.161, 4.081, 5.816]], "the_16_nearest_atoms_from_the_guest_by_charge_Å": {"+1, not settled": [["Se", 0.64, 2.25, 1.86], ["Se", 0.62, -2.38, 1.75], ["Se", -2.2, -0.26, -2.07], ["Se", 2.65, -0.2, -1.58], ["Mg", -3.85, -0.22, 0.0], ["Zn", -1.49, 1.95, 3.04], ["Zn", -1.63, 1.99, -3.09], ["Mg", 0.57, 3.99, 0.04], ["Zn", -1.46, -2.25, 3.01], ["Zn", -1.46, -2.42, -3.02], ["Se", -3.43, 1.81, 1.49], ["Mg", 0.64, -4.18, 0.0], ["Zn", 2.59, 1.84, -2.89], ["Se", -1.47, 3.79, -1.44], ["Se", -3.47, -2.19, 1.54], ["Zn", 2.71, 1.87, 3.05]], "0, not settled": [["Se", 0.03, 2.43, 1.8], ["Se", -2.41, -0.02, -1.83], ["Se", 0.01, -2.42, 1.81], ["Se", 2.43, 0.0, -1.83], ["Mg", 0.02, 4.13, -0.04], ["Mg", 0.06, -4.13, -0.02], ["Mg", 4.17, 0.02, 0.0], ["Zn", -2.08, 2.12, 2.97], ["Mg", -4.2, -0.05, -0.08], ["Zn", -2.09, -2.11, 3.0], ["Zn", 2.1, -2.13, 2.98], ["Zn", 2.11, 2.12, 2.98], ["Zn", -2.12, 2.06, -3.04], ["Zn", 2.1, 2.07, -3.06], ["Zn", -2.11, -2.09, -3.04], ["Zn", 2.13, -2.09, -3.03]]}}}, "notes": {"on all the methods": ["Charges from +2 to −2 were calculated, in a supercell of 48 atoms whose images lie 10.8 Å apart. There, at one mean-value k-point, away from Γ, VASP relaxed 13 defect structures with PBEsol, and then, with r²SCAN+rVV10, the best at each charge that the defect held. A relaxation stops, often at its first step in the second functional, once it is predicted to gain under 4 meV more in the first or 8 meV in the second (16 after its first step), and that gain is counted. One that runs out of steps may have up to 50 meV left. The size correction (after Kumagai and Oba) uses a static permittivity of 7.8 to 8.1 by axis.", "At a charge of +2 at least one starting structure didn't settle, or moved atoms too far out for this cell, and is left out.", "An electron that might trap itself beside it wasn't sought.", "Only the nearest neighbours are listed, so longer bonds may be left out.", "Every value leaves out spin–orbit coupling, which in r²SCAN+rVV10 narrows the host's gap by 0.12 eV (5%).", "The host was relaxed with its symmetry kept. On a coarser k-mesh that both codes took, VASP's gap with the supercell's PAW files differs from our DFT code's in HSE06 by −0.015 eV (−0.5%), and in DD-RSH-CAM by −0.023 eV (−0.6%).", "DD-RSH-CAM's share of exact exchange comes from the electronic permittivity in r²SCAN, and wasn't made self-consistent. Fitted to the screening in the random-phase approximation on r²SCAN's bands, its inverse range is 1.19 Å⁻¹.", "The search can miss a lower structure. In the quickest 59 settled defects of a random sample, twelve further random starting structures at each charge that they held lowered the least energy at some Fermi level by over 0.1 eV in 8, in r²SCAN's first supercell, and by up to 1.3 eV (26% of that gap). This record's search had no such random structures.", "To scale any error here, 0.1 eV is 3.4% of this crystal's gap in HSE06. The tests and other runs of ours that the methods' notes cite mostly used earlier builds of the programs."], "on r²SCAN+rVV10": ["The band edges are HSE06's, by our DFT code, 2.9 eV apart, with the top placed by VASP. Aligned by the mean electrostatic potential, HSE06's valence-band top lies 0.35 eV below r²SCAN+rVV10's, and its conduction-band bottom 0.18 eV above r²SCAN+rVV10's, whose gap is 2.42 eV with the supercell's settings. Unless it is said below, a deep level stays put while those edges move, so its depth changes by that edge's shift.", "The defect's levels aren't settled, since at a charge of +2 a rearrangement reached the far half of the cell. Started from the same rearrangement, the perfect supercell gains nothing that matters in PBEsol, so the rearrangement is the defect's own, and reaches too far for this cell.", "The study goes on without counting those runs of the defect, so none of the numbers below is settled. That leaves no calculated state at a charge of +2, though one there may be stable. It may lie far lower, so any formation energy below may be far too high, and any charge beyond those that were calculated is a guess. As the Fermi level rises through the gap, the defect's charge goes from +1 to 0. (+1/0) lies 0.52 eV above the valence-band top and 2.42 eV below the conduction-band bottom: its hole traps itself on a single Se (one with 1 Ba, 1 Mg and 2 Zn neighbours). That comes from the closed shell's own orbital, counted from the band edge, which avoids the self-interaction that spreads such a carrier. This level moves with that edge, so HSE06's shift is no part of its depth. This study doesn't try the perfect crystal, which may trap a hole as deeply by itself.", "At a charge of 0, it has 4 Se at 3.03 Å, where Mg had 4 Se at 2.55 Å. At a charge of +1 the defect has the trapped hole. 51% of its orbital is on one Se, with 20% on another Se nearby. The first Se's 2 bonds to Zn, of 2.42 Å, lengthen by between 0.06 and 0.12 Å, its bond to Mg, of 2.50 Å, lengthens by 0.14 Å, and its bond to Ba, of 3.03 Å, hardly changes. The Se moves 0.31 Å relative to those neighbours.", "Formation energy, not settled: 1.99 eV with the Fermi level in mid-gap (1.47 eV at the valence-band top and 1.99 eV at the conduction-band bottom), under the conditions of growth that favour the defect most, with chemical potentials, counted from the elements at 0 K, of −3.17 eV for Ba and −1.29 eV for Mg, in equilibrium with solid ZnSe from the Materials Project, solid MgSe from the Materials Project and solid Ba₂ZnSe₃ from the Materials Project. These energies put the crystal 29 meV per atom above its competing phases of other formulas, which is within the functional's error, so it is taken as level with them, which narrows the chemical potentials' range or fixes them.", "At a charge of +1 the defect can capture an electron from the conduction-band bottom, which frees 2.42 eV. Its luminescence isn't settled, since its levels aren't, so these numbers are only for information. The atoms then move, by 9.5 amu^½ Å in mass-weighted distance, and give 0.50 eV to phonons, so the emission peaks at 1.92 eV. Of that relaxation, 0.12 eV is the correction for the cell's size, mostly for the ions' polarisation beyond it. The motion and its forces are only those within the cell. By the forces that set off that motion, the phonons' mean energy is 23 meV, and so the Huang–Rhys factor is 22. That makes the band 0.25 eV wide at half its height in the cold, and 0.39 eV at 300 K. The two states' parabolas cross 1.9 eV up, which is the classical barrier to capture without light. Any error in HSE06's gap passes into these energies.", "These further numbers aren't settled. A state at a charge of +2 isn't counted, since a rearrangement reached the far half of the cell. If it is counted, then by r²SCAN+rVV10's own states, at +2, +1 and 0, without the trapped one, (+2/0) lies 0.20 eV above the valence-band top.", "The chemical potentials rest on energies at 0 K in r²SCAN+rVV10, by our DFT code, of the elements, the host and any competing phases, each relaxed within its symmetry and searched for lower magnetic states in small cells. Those phases were picked from lists of known and predicted crystals by earlier calculations and learned potentials' estimates, so one may have been missed. Unmeasured cells that seem to be only the host with a little of the guest weren't counted.", "The formation energy depends only on the difference between the two chemical potentials, and other pairs may give the same."], "on HSE06": ["The defect's levels aren't settled, since at a charge of +2 a rearrangement reached the far half of the cell. Started from the same rearrangement, the perfect supercell gains nothing that matters in PBEsol, so the rearrangement is the defect's own, and reaches too far for this cell. The study goes on without counting those runs of the defect, so none of the numbers below is settled. That leaves no calculated state at a charge of +2, though one there may be stable. It may lie far lower, so any formation energy below may be far too high, and any charge beyond those that were calculated is a guess.", "Our DFT code then relaxed the perfect cell and four of the defect's structures in HSE06, on the same lattice but without dispersion forces. The perfect cell's atoms moved by up to 0.01 Å, which gained 0.00 eV, and the defect's structures were given the same moves beforehand. The valence-band top and the gap of 2.94 eV are HSE06's by our DFT code for the crystal's own cell, whose atoms were relaxed likewise, but on a k-mesh and with its symmetry kept. That hardly changed the gap.", "At each structure's end our DFT code searched for a lower electronic state, with the net spin free. The atoms were held in that search, so it can miss a state that is lower only once they have moved. For the states that count it found none more than 0.03 eV lower.", "As the Fermi level rises through the gap, the defect's charge goes from +1 to 0. (+1/0) lies 0.22 eV above the valence-band top and 2.73 eV below the conduction-band bottom.", "Counting from the valence-band top, the study from r²SCAN+rVV10's energies, in the same gap, has (+1/0) at 0.52 eV. That study's energy at a charge of +1 isn't plain r²SCAN's, whose self-interaction tends to spread a carrier. The trapped hole's energy is taken from its orbital, as calculated in the same structure without that carrier.", "At a charge of 0, it has 4 Se at 2.99 Å, where Mg had 4 Se at 2.55 Å. At a charge of +1, with one unpaired electron and 62% of the atoms' spin on three Se, it has 4 Se at 2.94 to 3.10 Å, where Mg had 4 Se at 2.55 Å, and lies 0.8 Å off the site, and 2 Se atoms have moved 0.8 Å away from the defect's site.", "The defect's own relaxation in HSE06 gained 0.02 eV at +1 and 0.02 eV at 0. With self-interaction taken out, the study in r²SCAN traps a hole 0.52 eV from the valence-band top, at a charge of +1. Methods can differ by half an eV or more on such a carrier, even on one structure.", "At a charge of +1 the defect can capture an electron from the conduction-band bottom, which frees 2.73 eV. Its luminescence isn't settled, since its levels aren't, so these numbers are only for information. The atoms then move, by 12.4 amu^½ Å in mass-weighted distance, and give 0.40 eV to phonons, so the emission peaks at 2.33 eV. Of that relaxation, 0.09 eV is the correction for the cell's size, mostly for the ions' polarisation beyond it. The motion and its forces are only those within the cell. By the forces that set off that motion, the phonons' mean energy is 17 meV, and so the Huang–Rhys factor is 23. That makes the band 0.19 eV wide at half its height in the cold, and 0.34 eV at 300 K. The two states' parabolas cross 3.4 eV up, which is the classical barrier to capture without light. Any error in HSE06's gap passes into these energies.", "These further numbers aren't settled. A state at a charge of +2 isn't counted, since a rearrangement reached the far half of the cell before the hybrid's own relaxation. If it is counted, then by HSE06's own states, at +2, +1 and 0, (+2/0) lies 0.26 eV above the valence-band top."], "on DD-RSH-CAM": ["The defect's levels aren't settled, since at a charge of +2 a rearrangement reached the far half of the cell. Started from the same rearrangement, the perfect supercell gains nothing that matters in PBEsol, so the rearrangement is the defect's own, and reaches too far for this cell. The study goes on without counting those runs of the defect, so none of the numbers below is settled. That leaves no calculated state at a charge of +2, though one there may be stable. It may lie far lower, so any formation energy below may be far too high, and any charge beyond those that were calculated is a guess.", "Our DFT code then relaxed the perfect cell and four of the defect's structures in DD-RSH-CAM, on the same lattice but without dispersion forces. The perfect cell's atoms moved by up to 0.02 Å, which gained 0.04 eV, and the defect's structures were given the same moves beforehand. The valence-band top and the gap of 3.75 eV are DD-RSH-CAM's by our DFT code for the crystal's own cell, whose atoms were relaxed likewise, but on a k-mesh and with its symmetry kept. That widened the gap by 0.01 eV. DD-RSH-CAM's share of exact exchange falls from 100% at short range to 19% at long range, which is the inverse of the crystal's electronic permittivity, and is half way between at 0.4 Å.", "At each structure's end our DFT code searched for a lower electronic state, with the net spin free. The atoms were held in that search, so it can miss a state that is lower only once they have moved. For the states that count it found none more than 0.03 eV lower.", "As the Fermi level rises through the gap, the defect's charge goes from +1 to 0. (+1/0) lies 0.51 eV above the valence-band top and 3.24 eV below the conduction-band bottom.", "Counting from the valence-band top, the study from r²SCAN+rVV10's energies, in HSE06's gap of 2.9 eV, has (+1/0) at 0.52 eV. That puts (+1/0) 2.42 eV below HSE06's conduction-band bottom. That study's energy at a charge of +1 isn't plain r²SCAN's, whose self-interaction tends to spread a carrier. The trapped hole's energy is taken from its orbital, as calculated in the same structure without that carrier.", "At a charge of 0, it has 4 Se at 2.99 Å, where Mg had 4 Se at 2.54 Å. At a charge of +1, with one unpaired electron and 56% of the atoms' spin on two Se, it has 4 Se at 2.94 to 3.10 Å, where Mg had 4 Se at 2.54 Å, and lies 0.8 Å off the site, and 2 Se atoms have moved 0.8 Å away from the defect's site.", "The defect's own relaxation in DD-RSH-CAM gained 0.02 eV at +1 and 0.02 eV at 0. With self-interaction taken out, the study in r²SCAN traps a hole 0.52 eV from the valence-band top, at a charge of +1. Methods can differ by half an eV or more on such a carrier, even on one structure.", "At a charge of +1 the defect can capture an electron from the conduction-band bottom, which frees 3.24 eV. Its luminescence isn't settled, since its levels aren't, so these numbers are only for information. The atoms then move, by 12.5 amu^½ Å in mass-weighted distance, and give 0.44 eV to phonons, so the emission peaks at 2.80 eV. Of that relaxation, 0.10 eV is the correction for the cell's size, mostly for the ions' polarisation beyond it. The motion and its forces are only those within the cell. By the forces that set off that motion, the phonons' mean energy is 18 meV, and so the Huang–Rhys factor is 25. That makes the band 0.21 eV wide at half its height in the cold, and 0.36 eV at 300 K. The two states' parabolas cross 4.5 eV up, which is the classical barrier to capture without light. Any error in DD-RSH-CAM's gap passes into these energies.", "These further numbers aren't settled. A state at a charge of +2 isn't counted, since a rearrangement reached the far half of the cell before the hybrid's own relaxation. If it is counted, then by DD-RSH-CAM's own states, at +2, +1 and 0, (+2/0) lies 0.62 eV above the valence-band top."]}, "run_times": ["HSE06 single point, with a search for lower states, in our DFT code, 2 runs (48 atoms): 49 to 129 s each on 8 vCPUs (AMD EPYC).", "HSE06 relaxation, with a search for lower states, in our DFT code, 5 runs (48 atoms): 86 to 890 s each on 8 vCPUs (AMD EPYC, Intel Xeon).", "HSE06 band edges of the host in our DFT code (4 atoms): 5 s on 16 vCPUs (AMD EPYC).", "HSE06 relaxation of the host's own cell in our DFT code (4 atoms): 27 s on 8 vCPUs (Intel Xeon).", "HSE06 band edges of the host in our DFT code (4 atoms): 19 s on 8 vCPUs (Intel Xeon).", "DD-RSH-CAM single point, with a search for lower states, in our DFT code, 2 runs (48 atoms): 73 to 221 s each on 8 vCPUs (AMD EPYC).", "DD-RSH-CAM relaxation, with a search for lower states, in our DFT code, 5 runs (48 atoms): 173 to 445 s each on 8 vCPUs (AMD EPYC).", "DD-RSH-CAM band edges of the host in our DFT code (4 atoms): 6 s on 16 vCPUs (AMD EPYC).", "DD-RSH-CAM relaxation of the host's own cell in our DFT code (4 atoms): 16 s on 8 vCPUs (Intel Xeon).", "DD-RSH-CAM band edges of the host in our DFT code (4 atoms): 14 s on 8 vCPUs (Intel Xeon)."]}